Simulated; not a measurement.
{"material": "amorphous Hf₄₀La₃₆Zr₂₄ oxynitride with 25% N", "nominal_atomic_percent": {"Hf": 15.28, "La": 13.75, "N": 15.45, "O": 46.35, "Zr": 9.17}, "how_its_cells_were_made": "The learned potential PET-MAD-S 1.6 cooled 6 melts of about 100 atoms (starting temperature 4400 to 4500 K) at 98 to 290 K/ps, with its pressure corrected to DFT's, to 45% of their starting temperature, and then to 300 K in a few ps. VASP, in r²SCAN+rVV10 without spin, then relaxed each glass's atoms and volume at 0 K. Springs kept the hot anions from pairing. So fast a quench leaves more disorder than a real glass has, and the composition may really crystallise or unmix.", "cell": "Number 2 of 6. One cell's values scatter about the glass's.", "atoms_in_the_cell": {"Hf": 16, "La": 14, "N": 16, "O": 47, "Zr": 9}, "structure": {"method": "A learned potential's quench, last relaxed in r²SCAN+rVV10 by our DFT code.", "cubic_cell_side_angstrom": 11.453, "positions_angstrom": {"Hf": [[6.5, 2.17, 6.66], [8.02, 8.97, 4.58], [8.69, 4.92, 7.8], [0.74, 11.29, 7.87], [5.09, 4.74, 5.25], [2.07, 5.14, 4.66], [3.11, 10.76, 1.34], [8.08, 5.25, 4.25], [6.3, 10.43, 2.48], [3.32, 6.59, 10.41], [7.82, 1.83, 3.72], [5.8, 9.48, 10.94], [9.69, 0.01, 5.29], [9.3, 1.87, 8.47], [4.77, 10.18, 5.29], [11.43, 6.35, 10.05]], "La": [[6.1, 7.18, 7.35], [5.97, 5.32, 1.12], [4.16, 7.64, 3.25], [2.64, 4.08, 8.29], [2.66, 3.71, 0.47], [0.87, 9.32, 3.96], [4.24, 1.93, 3.22], [10.76, 3.32, 5.64], [9.1, 10.62, 10.23], [9.49, 3.75, 0.47], [10.21, 8.47, 7.41], [6.55, 1.56, 0.24], [9.29, 7.29, 1.66], [2.53, 7.93, 6.95]], "N": [[0.15, 2.66, 0.82], [3.77, 6.23, 5.53], [10.05, 8.07, 10.55], [7.6, 3.09, 8.09], [10.81, 0.39, 3.66], [5.99, 9.06, 4.17], [8.04, 11.21, 4.02], [7.35, 9.07, 9.48], [1.51, 7.6, 10.94], [1.43, 6.86, 3.71], [4.74, 11.32, 0.3], [7.59, 9.05, 6.56], [10.74, 11.07, 0.49], [2.03, 10.82, 11.0], [4.29, 4.71, 10.34], [2.22, 1.03, 2.06]], "O": [[1.54, 5.0, 10.07], [8.63, 6.95, 7.88], [2.48, 8.97, 2.08], [9.56, 5.35, 9.87], [0.86, 9.75, 6.56], [3.59, 3.91, 4.16], [10.88, 0.94, 6.73], [11.18, 1.1, 9.29], [0.32, 6.98, 8.17], [9.05, 3.46, 3.9], [3.37, 6.43, 8.4], [5.15, 10.55, 9.27], [8.26, 5.15, 2.09], [8.68, 7.12, 4.05], [7.36, 7.09, 0.29], [9.43, 5.12, 5.9], [6.92, 5.35, 6.07], [11.31, 9.94, 9.11], [4.77, 9.12, 7.03], [7.04, 3.83, 11.13], [3.22, 6.12, 1.2], [6.24, 2.83, 4.73], [5.22, 1.92, 9.62], [2.6, 0.33, 8.08], [8.76, 1.63, 1.86], [10.03, 9.48, 5.16], [6.3, 1.12, 2.55], [3.09, 9.17, 4.89], [4.78, 3.17, 1.4], [8.43, 9.33, 2.44], [10.25, 3.57, 7.93], [6.01, 5.55, 3.59], [8.81, 1.73, 10.37], [1.32, 4.54, 6.37], [2.4, 2.11, 10.26], [11.4, 8.57, 1.74], [7.45, 10.74, 0.59], [5.38, 8.95, 1.49], [4.97, 3.56, 7.11], [5.7, 0.31, 6.43], [8.33, 0.08, 8.07], [11.23, 5.81, 0.85], [4.41, 10.99, 3.36], [4.74, 7.9, 10.45], [6.88, 5.67, 8.99], [8.45, 1.71, 5.8], [0.93, 3.53, 3.78]], "Zr": [[5.92, 3.89, 9.42], [0.52, 1.9, 2.66], [9.44, 11.15, 2.08], [6.68, 10.31, 7.84], [0.44, 9.33, 11.14], [1.29, 6.97, 1.6], [0.67, 1.07, 11.07], [3.73, 0.46, 9.85], [8.24, 7.2, 9.97]]}}, "density": {"method": "The volume that VASP's r²SCAN+rVV10 gave after the learned potential's quench.", "known_error": "It was 4% from the measured density (root mean square) in 45 oxide glasses and dense films.", "g_per_cm3": 7.29}, "thermal_conductivity": {"method": "Calculated by the harmonic theory of Allen and Feldman, in r²SCAN+rVV10 without spin, by our plane-wave PAW DFT code. That relaxed the cell's atoms again at its volume, to 0.003 eV/Å, and found its force constants by perturbation theory, at 500 eV and Γ. They were interpolated to 4×4×4 wavevectors, with the long-ranged forces of the Born charges. A mode's diffusivity sums its couplings to the others by the heat flux, and we gave that sum's delta function a Gaussian's standard deviation of 0.95 meV, which is four spacings of the lower half of the modes. The modes have Bose–Einstein statistics, and the structure is frozen at every temperature. Anharmonicity, the long free paths of sound waves, any electrons' heat and a film's interfaces are left out.", "known_error": "It usually reads low, and it failed its check on films. For about 55 bulk oxide glasses at room temperature, it gave a median 0.8 of the measured value, and 0.65 to 1.1 for eight in ten. About a quarter of those were measured as diffusivities, which we multiplied by our own heat capacities. For 19 oxide and nitride films the median was 0.8 too, but that range was 0.5 to 1.6, and it predicted the changes between one laboratory's films no better than assuming none. In–Zn and In–Ga–Zn oxides read 0.45 to 0.75, and no oxide of Hf or Zr could be checked. Other temperatures are nearly unchecked, and the cold values can be much lower still, as Si₃N₄'s was at 100 K.", "at_300_k_w_per_m_k": 0.742, "along_x_y_and_z_at_300_k_w_per_m_k": [0.717, 0.782, 0.728], "by_temperature_w_per_m_k": {"100 K": 0.392, "150 K": 0.529, "200 K": 0.626, "250 K": 0.695, "300 K": 0.742, "400 K": 0.8, "500 K": 0.831, "600 K": 0.85}}, "dielectric_response": {"method": "Perturbation theory in r²SCAN+rVV10 by our DFT code, on a shifted 2×2×2 mesh, with the ions' part from the harmonic modes at Γ. One soft mode can dominate that part in a cell.", "known_error": "These weren't themselves checked against measurements. In 356 oxide cells both constants were a median 2% above those of a method in VASP, whose static constant erred by about 25% against measured oxides. That one was 1.6 to 1.8 times too high for five of nine films with much La or Zr, and only 0.4 to 0.6 of the four highest measured constants, those of Nb₂O₅, SrTa₂O₆, LaLuO₃ and a bismuth borate.", "electronic_dielectric_constant": 5.05, "static_dielectric_constant": 25.4, "mean_born_charges_e": {"Hf": 4.68, "La": 4.2, "N": -3.27, "O": -2.65, "Zr": 4.79}}, "notes_on_the_results": {"remarks": ["1 of the 6 melts showed Bragg peaks at first, and ended amorphous only when cooled again, faster."]}, "run_times": ["r²SCAN+rVV10 relaxation, perturbation theory with a field and Allen–Feldman sums in our DFT code (102 atoms): 951 s on 16 vCPUs (AMD EPYC)."]}